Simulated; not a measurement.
{"formula": "SrMgTe2", "space_group": "R-3m", "property": "electric field gradients and quadrupole couplings", "method": {"name": "r²SCAN+rVV10", "program": "dft", "known_error": "In our tests on 74 crystals, 83 quadrupole couplings of various elements lay typically 10% from the measured ones, and within 25% four times in five, though small ones can be far off."}, "notes": ["The gradients are for atoms at rest. Vzz is the tensor's principal value of largest size. A coupling is the size of eQVzz/h, for the isotope's tabulated quadrupole moment Q (Stone, IAEA, INDC(NDS)-0833, 2021).", "Spin–orbit coupling is left out, which can move the gradients at and beside Te. In our tests it moved some heavy elements' by next to nothing, and Bi's in Bi₂Se₃ by over half.", "The remaining notes are on the crystal's structure and ground state.", "The gap in r²SCAN+rVV10 is typically 20 to 30% too narrow, by our tests.", "With spin–orbit coupling a gap in r²SCAN+rVV10 is usually too narrow, so it needn't be nearer the real one than the gap without."], "structure": {"cell": {"a": 4.443, "c": 21.936}, "sites": [["Sr", "3a", 0, 0, 0], ["Mg", "3b", 0, 0, 0.5], ["Te", "6c", 0, 0, 0.2395]], "relaxed_in": "r²SCAN+rVV10", "starting_structure": "a calculated one from the Alexandria database"}, "values": {"sites": {"Sr": {"Vzz_1e21_V_per_m2": -0.75, "asymmetry": 0.0, "isotope": "87Sr", "quadrupole_coupling_size_MHz": 5.51, "highest_NQR_line_MHz": 0.918}, "Mg": {"Vzz_1e21_V_per_m2": 0.178, "asymmetry": 0.0, "Vzz_axis": "along c", "isotope": "25Mg", "quadrupole_coupling_size_MHz": 0.858, "highest_NQR_line_MHz": 0.257}, "Te": {"Vzz_1e21_V_per_m2": -2.5, "asymmetry": 0.0}}}, "ground_state": {"method": "r²SCAN+rVV10", "program": "dft", "energy_above_hull_meV_per_atom": 57, "magnetic_order": "none"}, "run_times": {"this_property": ["r²SCAN+rVV10 single point with electric field gradients (4 atoms, 338 k-points): 7 s on 4 vCPUs (AMD EPYC)."]}}